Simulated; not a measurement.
{"formula": "K5NpO4(O2)2", "space_group": "I-4", "property": "relaxed structure and formation energy", "method": {"name": "r²SCAN", "program": "dft", "known_error": "On compounds of Pa to Cm in our tests, with or without rVV10, it missed over 50 measured formation enthalpies by 0.07 to 0.08 eV per atom and 147 volumes by 2.2% on average."}, "notes": ["A learned potential took the relaxation's first steps, and DFT finished it. No distortion of lower symmetry was looked for, except any that an order of spins or orbitals brings, so the crystal may be unstable against one.", "The values with spin–orbit coupling rest on a further run, with no atom moved. All the others leave it out. With Pa to Cm we haven't tested the coupling's effect on the formation energy against measurement, and it can differ much between functionals and between programs.", "The hull is built from a list of measured and predicted phases of these elements, in the same method. Most of those were relaxed by a learned potential and then loosely by DFT, which in a few left the potential's cell as it was.", "In our tests the cohesive energies of Th to Cm missed by up to 1 eV per atom.", "A label such as K1 counts that element's sites, in the structure's order.", "The formation energy is relative to bcc K, α-Np and O₂ molecules.", "Our list of phases has no other structure of this formula, so none was compared.", "Neptunium has no stable isotope, so this crystal is radioactive.", "Where empty 5f levels set the gap, that in r²SCAN can be far narrower than a hybrid functional's, and we haven't tested it against measurement.", "With spin–orbit coupling a gap in r²SCAN is usually too narrow, so it needn't be nearer the real one than the gap without."], "values": {"formation_energy_eV_per_atom": -1.877, "energy_above_hull_meV_per_atom": 61, "cohesive_energy_eV_per_atom": 4.12, "band_gap_eV": 1.41, "gap_is_direct": false, "least_direct_gap_eV": 1.43, "density_g_per_cm3": 4.04, "volume_Å3_per_atom": 16.46, "magnetic_order": "none", "formation_energy_with_spin_orbit_eV_per_atom": -1.897, "band_gap_with_spin_orbit_eV": 1.19, "least_direct_gap_with_spin_orbit_eV": 1.2, "dimensions_of_bonding": 3, "is_polar": false, "nearest_neighbours_Å": {"O–O": 1.45, "Np–O": 1.99, "K–O": 2.52}, "neighbours": {"K1": "8 O (4 at 2.95 and 4 at 3.12 Å)", "K2": "8 O at 2.52 to 3.29 Å", "Np": "8 O (4 at 1.99 and 4 at 2.35 Å)", "O1": "1 O at 1.45 Å, 1 Np at 2.35 Å and 5 K (2 at 2.52 to 2.54 and 3 at 3.01 to 3.29 Å)", "O2": "1 Np at 1.99 Å and 5 K at 2.61 to 3.02 Å"}, "shortest_distances_of_other_pairs_Å": {"K–K": 3.39, "K–Np": 3.57}, "lowest_mixture_of_other_formulas": [{"formula": "K5NpO6", "space_group": "C2/m", "share_of_atoms": 0.429, "formation_energy_eV_per_atom": -2.224, "structure_is_by_analogy": true}, {"formula": "KO2", "space_group": "Immm", "share_of_atoms": 0.321, "formation_energy_eV_per_atom": -0.945, "structure_is_by_analogy": true}, {"formula": "K2NpO4", "space_group": "I4/mmm", "share_of_atoms": 0.25, "formation_energy_eV_per_atom": -2.722, "structure_is_from": "the Materials Project"}], "energy_above_that_mixture_meV_per_atom": 61}, "structure": {"cell": {"a": 7.572, "c": 8.038}, "sites": [["K", "2a", 0, 0, 0], ["K", "8g", 0.0995, 0.2229, 0.6466], ["Np", "2c", 0, 0.5, 0.25], ["O", "8g", 0.0313, 0.4094, 0.9716], ["O", "8g", 0.0755, 0.25, 0.2722]], "relaxed_in": "r²SCAN", "before_relaxation": {"source": "a calculated one from the Alexandria database", "space_group": "I-4", "cell": {"a": 7.683, "c": 8.251}, "sites": [["K", "2a", 0, 0, 0], ["K", "8g", 0.1041, 0.2247, 0.6455], ["Np", "2c", 0, 0.5, 0.25], ["O", "8g", 0.0318, 0.41, 0.976], ["O", "8g", 0.0733, 0.2499, 0.2708]]}}, "notes_on_the_results": {"notes": ["No moments survive from a start with parallel spins.", "The band gap is indirect, from the zone-boundary point k = (0.5, 0, 0.5) to the zone-boundary point k = (0, 0, 1). The least direct gap lies at the zone-boundary point k = (0.5, 0, 0.5). Here k is in the reciprocal axes of the conventional cell."]}, "run_times": {"relaxation_and_ground_state": ["The learned potential PET-OMat, first guess at the structure, which DFT may not use (14 atoms): 7 s on 4 vCPUs (AMD EPYC).", "r²SCAN single point, 3 runs (14 atoms): from 5 s (3×3×3 k-mesh) to 17 s (45 k-points, spin-polarised) on 4 vCPUs (AMD EPYC), summing to 36 s.", "r²SCAN single point (14 atoms, 45 k-points, spin-polarised): 16 s on 16 vCPUs (AMD EPYC).", "r²SCAN relaxation (14 atoms, 45 k-points, 7 steps): 46 s on 4 vCPUs (AMD EPYC).", "r²SCAN single point with band energies, 2 runs (14 atoms, 45 k-points): 9 s (bands at 10 k-points) and 17 s (bands at 42 k-points) on 4 vCPUs (AMD EPYC).", "r²SCAN+SOC single point with band energies, 2 runs (14 atoms, 3×3×3 k-mesh): 13 s (bands at 10 k-points) and 3.9 min (with a search for the band edges over many further k-points) on 16 vCPUs.", "Together these used 78 vCPU-minutes."]}}